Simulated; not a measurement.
{"formula": "C17H18N2O2", "space_group": "P-1", "property": "spin–orbit splittings at the band edges", "method": {"name": "r²SCAN with spin–orbit coupling", "program": "dft", "known_error": "In our tests on 11 semiconductors with no atom heavier than tellurium, r²SCAN's split-off energies were typically 5% under the measured ones (in Carrier and Wei, arXiv:cond-mat/0403409), while its gaps are usually too narrow, and its spin splittings have had only one test against measurement (Sakano et al., arXiv:1205.3005)."}, "notes": ["The bands, and so the gap, were made self-consistent with spin–orbit coupling, with no atom moved.", "The crystal has an inversion, which with time reversal keeps every level twofold, so no band's spins are split.", "Coordinates of k are in the reciprocal axes of the conventional cell.", "The remaining notes are on the crystal's structure and ground state.", "In a crystal of molecules, the gap in r²SCAN+rVV10 was typically 35 to 45% narrower than by G₀W₀ in our tests."], "caution": "The crystal's structure or ground state is in some doubt; see the notes after the results.", "values": {"r²SCAN_gap_without_the_coupling_eV": 2.66, "r²SCAN_gap_with_the_coupling_eV": 2.66, "valence_top_at": "zone-boundary point k = (0, 0, 0.5)", "conduction_bottom_at": "zone-boundary point k = (0, 0, 0.5)", "valence_spin_splitting_meV": 0, "valence_spin_splitting_coefficient_α_eV_Å": 0, "conduction_spin_splitting_meV": 0, "conduction_spin_splitting_coefficient_α_eV_Å": 0}, "structure": {"cell": {"a": 6.277, "b": 9.825, "c": 12.205, "alpha": 111.12, "beta": 95.42, "gamma": 97.92}, "sites": [["C", "2i", -0.0182, 0.0054, 0.3323], ["C", "2i", 0.0584, 0.8737, 0.2778], ["C", "2i", 0.0833, 0.1372, 0.3254], ["C", "2i", 0.127, 0.2089, 0.0084], ["C", "2i", 0.2368, 0.3616, 0.019], ["C", "2i", 0.2358, 0.8755, 0.2189], ["C", "2i", 0.3021, 0.1214, 0.6074], ["C", "2i", 0.2608, 0.1376, 0.2664], ["C", "2i", 0.2708, 0.5147, 0.2366], ["C", "2i", 0.3144, 0.5373, 0.7189], ["C", "2i", 0.2667, 0.6549, 0.4539], ["C", "2i", 0.3413, 0.0071, 0.2126], ["C", "2i", 0.3682, 0.4346, 0.142], ["C", "2i", 0.4149, 0.459, 0.6249], ["C", "2i", 0.3765, 0.5692, 0.354], ["C", "2i", 0.4209, 0.5901, 0.8354], ["C", "2i", 0.4729, 0.9891, 0.8489], ["H", "2i", -0.0218, 0.77, 0.2799], ["H", "2i", 0.0183, 0.2374, 0.3654], ["H", "2i", 0.1071, 0.4217, 0.0092], ["H", "2i", 0.1531, 0.5602, 0.7016], ["H", "2i", 0.1514, -0.0117, 0.9504], ["H", "2i", 0.107, 0.5334, 0.218], ["H", "2i", 0.1956, 0.1722, 0.5641], ["H", "2i", 0.1318, 0.5823, 0.4677], ["H", "2i", 0.1979, 0.7418, 0.4353], ["H", "2i", 0.331, 0.418, 0.5341], ["H", "2i", 0.2937, 0.7733, 0.1756], ["H", "2i", 0.3675, 0.1984, 0.6983], ["H", "2i", 0.3387, 0.3538, 0.9504], ["H", "2i", 0.3377, 0.2402, 0.2608], ["H", "2i", 0.3432, 0.6541, 0.9078], ["H", "2i", 0.4353, 0.0937, 0.5575], ["H", "2i", 0.3979, 0.8818, 0.8492], ["H", "2i", 0.379, 0.7073, 0.5375], ["O", "2i", 0.0381, 0.8073, 0.9463], ["O", "2i", 0.1886, 0.9854, 0.6071], ["N", "2i", 0.2221, 0.0923, 0.9545], ["N", "2i", 0.399, 0.108, 0.9007]], "relaxed_in": "r²SCAN+rVV10", "starting_structure": "a measured one from the Crystallography Open Database"}, "ground_state": {"method": "r²SCAN+rVV10", "program": "dft", "energy_above_hull_meV_per_atom": 191, "magnetic_order": "none"}, "notes_on_the_results": {"notes": ["Without the coupling, neither edge is a threefold level that lies clear of the other bands, so no split-off energy is given.", "The remaining notes are on the crystal's structure and ground state.", "The crystal's relaxation moved far from the starting structure.", "Its volume ends 7% smaller than in the measured structure from which it began. The calculation leaves out thermal and zero-point expansion."]}, "run_times": {"this_property": ["r²SCAN single point, 2 runs (78 atoms): 12 s (16 k-points) and 44 s (72 k-points) on 16 vCPUs (Intel Xeon).", "r²SCAN single point with band energies, 3 runs (78 atoms, 16 k-points): from 32 s (bands at 30 k-points) to 46 s (bands at 81 k-points) on 16 vCPUs (Intel Xeon), summing to 1.9 min.", "r²SCAN+SOC single point with band energies (78 atoms, 16 k-points, with a search for the band edges over many further k-points): 42 s on 16 vCPUs (Intel Xeon).", "Together these used 56 vCPU-minutes."]}}